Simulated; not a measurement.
{"formula": "LaSi5", "space_group": "C2/m", "property": "Seebeck coefficient against doping and temperature", "of": {"carriers": "electrons"}, "method": {"name": "Boltzmann equation at a constant relaxation time, on r²SCAN's bands with spin–orbit coupling", "program": "The DFT code and BoltzTraP2 26.3.1", "known_error": "In our tests on six undoped semimetals at 300 K, it had the wrong sign in four, and missed the measured coefficients by 9 to 177 μV/K. In later tests with the DFT code on ScAs and WSi₂, whose bands overlap by over 1 eV, it had the right signs, and missed their small coefficients by up to 7 μV/K. Our only test on a doped crystal whose bands overlap by over 0.1 eV in r²SCAN was Cu₃SbSe₄, which is really a semiconductor, and there it missed measured coefficients by up to 340 μV/K."}, "notes": ["BoltzTraP2 interpolated the bands from 744 k-points that symmetry leaves distinct, and misses further points near the edges by about 14 meV.", "Each mass is that of one parabolic band with as many electrons and the same conductivity or Seebeck coefficient. Those are of the electrons alone, and count the undoped crystal's own among them.", "The values without an axis are for grains of all orientations side by side. In so low a symmetry the axes are the conductivity's principal ones, which are found anew at each doping and temperature.", "While one sign of carrier conducts, the coefficient depends on how the relaxation time changes with energy, and not on its length. The second set of values has scattering in proportion to the density of states, which in doped crystals missed measurements by more, nearly always falling short, and sometimes had the wrong sign. Among undoped semimetals it had the measured sign in CoSi, NbP, NbAs, TaAs and ScAs, but on r²SCAN's bands not in Fe₂VAl.", "Doping only moves the Fermi level in the static crystal's bands, which is crude at 10²¹ per cm³. Phonon drag and polarons are left out, and whether the crystal can be so doped or so heated isn't calculated."], "caution": "Some of these results are doubtful; see the notes after them.", "structure": {"cell": {"a": 15.022, "b": 3.919, "c": 8.913, "beta": 106.36}, "sites": [["La", "4i", 0.0788, 0, 0.2565], ["Si", "4i", 0.1389, 0, 0.6967], ["Si", "4i", 0.1682, 0, -0.0262], ["Si", "4i", 0.261, 0, 0.5798], ["Si", "4i", 0.4314, 0, 0.0374], ["Si", "4i", 0.4517, 0, 0.3722]], "relaxed_in": "r²SCAN", "starting_structure": "a calculated one from the Materials Project"}, "values": {"seebeck_coefficient_microvolt_per_K": null}, "ground_state": {"method": "r²SCAN", "program": "dft", "energy_above_hull_meV_per_atom": 187, "magnetic_order": "none"}, "notes_on_the_results": {"notes": ["The interpolation misses further points near the edges by about 15 meV, which is more than our check allows. So the figures are only a guide, and aren't counted as this crystal's values.", "The undoped crystal's own electrons and holes change the coefficient by 10 μV/K or more up to 10²⁰ per cm³ at 300 K, up to 10²¹ at 600 K and up to 10²¹ at 900 K, and the second set's often at heavier doping and lower temperature too. Those values, of which some even have their sign reversed, hang on the overlap, and on giving electrons and holes the same relaxation time. r²SCAN can close a real gap.", "The bands have an overlap of 0.28 eV, against an overlap of 0.27 eV without spin–orbit coupling. A narrow gap or an overlap can change much with the method, and these results with it. r²SCAN puts empty f bands too low and filled ones too high, so these results would be unreliable if the narrow f bands of La lay near a band edge, which this calculation doesn't tell.", "Within 0.3 eV of their bottom, the conduction bands have minima at the zone-boundary point k = (1, 0, 0) (one valley), at a point near k = (0.4, 0, −0.52) (2 valleys, 0.01 eV higher), at a point near k = (0.4, 0, −0.06) (2 valleys, 0.13 eV higher), at a point near k = (0.33, 0.21, −0.44) (4 valleys, 0.14 eV higher) and further off at other points. Here k is in the reciprocal axes of the conventional cell. Valleys with a barrier of under 15 meV between them count as one.", "If the real crystal has a gap, even HSE06 may leave it too narrow or closed, since the structure was relaxed without one, which can move the bonds that set it.", "The undoped values hang on the overlap, and the coefficient above all on the assumption that electrons and holes have the same relaxation time.", "The highest power factor is sought among the dopings of 10¹⁷ to 10²¹ per cm³ that give the coefficient the carriers' own sign, and leave the Fermi level within 0.5 eV of the overlap. At 600 and 900 K it is still rising at one of those limits. At 300, 600 and 900 K its coefficient is under 100 μV/K in size, so the carriers' own conduction of heat would leave a poor thermoelectric."]}, "run_times": {"this_property": ["r²SCAN+SOC single point with band energies, 4 runs (12 atoms, 240 k-points): from 25 s (bands at 50 k-points) to 72 s (bands at 289 k-points) on 16 vCPUs (AMD EPYC), summing to 3.0 min.", "BoltzTraP2, band interpolation and Boltzmann transport (12 atoms, 10 bands, 744 irreducible k-points): 31 s on 4 vCPUs (AMD EPYC).", "BoltzTraP2, band interpolation and search for valleys (12 atoms, 10 bands, 744 irreducible k-points): 25 s on 4 vCPUs (AMD EPYC).", "Together these used 51 vCPU-minutes."]}}